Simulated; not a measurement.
{"formula": "V5Co8", "space_group": "R-3m", "property": "magnetocrystalline anisotropy and orbital moments", "method": {"name": "r²SCAN with spin–orbit coupling, in the projected form, by second variation, summed by tetrahedra, without the spins' canting", "program": "dft", "known_error": "On 20 ferromagnetic metals in our tests, given their measured structures and orders, it had the measured easy direction for 16 and the anisotropy constant within a factor of two for 10, but another order can reverse its sign. r²SCAN has no unique form for spins that can tilt. On 60 random magnets with small cells, in the DFT code but with smearing, older PAW data and coarser k-meshes, the spin–orbit part in its multicollinear form, which we trust less, differed from the projected form's by a median of 21%, and had the other sign for 6."}, "notes": ["The anisotropy is for 0 K, and includes the dipolar energy. We haven't tested the orbital moments against measurements.", "The remaining notes are on the crystal's structure and ground state.", "r²SCAN puts the magnetic metals Cr, Fe and Co too low in energy beside many of their compounds, so one that has been made can seem unstable, most of all where that element is among its competing phases.", "r²SCAN can give a metal moments that are too large, or that the real one lacks, and can choose the wrong order."], "values": {"anisotropy_constant_MJ_per_m3": -0.46, "anisotropy_energy_meV_per_magnetic_atom": -0.034, "easy_plane_at_right_angles_to": "c", "direction_is_clear_of_the_k_point_error": true, "field_that_turns_it_out_of_the_plane_T": 1.6, "spin_magnetisation_T": 0.74, "orbital_moments_μB": {"spins along c": {"V1": -0.025, "V2": -0.019, "V3": -0.016, "Co1": 0.084, "Co2": 0.056}, "spins along a": {"V1": -0.016, "V2": 0.002, "V3": -0.024, "Co1": 0.082, "Co2": 0.062}}}, "structure": {"cell": {"a": 4.625, "c": 25.057}, "sites": [["V", "3a", 0, 0, 0], ["V", "6c", 0, 0, 0.163], ["V", "6c", 0, 0, 0.4506], ["Co", "6c", 0, 0, 0.3481], ["Co", "18h", 0.1627, 0.8373, 0.743]], "relaxed_in": "r²SCAN", "starting_structure": "a calculated one from the Open Quantum Materials Database"}, "ground_state": {"method": "r²SCAN", "program": "dft", "energy_above_hull_meV_per_atom": 120, "magnetic_order": "ferrimagnetic"}, "notes_on_the_results": {"notes": ["In the calculated order, spins are parallel out to 2.26 Å, and opposed in all of the Co2–V1 pairs at 2.35 Å and in none of the Co2–Co2 pairs at 2.37 Å. An element's sites are numbered as they come in the structure. The real crystal's pattern can be another.", "Spin–orbit coupling is added to the collinear state by second variation. In r²SCAN the spin moments within atomic spheres are V1 −0.75, V2 0.94, V3 −1.20, Co1 1.85, Co2 1.42 μB. The magnetic atoms are taken to be those of V1, V2, V3, Co1 and Co2.", "The spins lie in the plane at right angles to c. Along c they cost 0.0341 meV per magnetic atom more, so K = −0.46 MJ/m³, to within about 0.08 from the k-points and how they are summed.", "In meV per magnetic atom, the energy along a less that along c is made of −0.0204 from spin–orbit coupling in second variation with smearing, −0.0124 from removing the smearing and −0.0013 from the dipolar fields between the atoms (without a sample's shape). Half the change in each element's spin–orbit energy is V −0.0173, Co −0.0033. That splits what two elements cause together equally between them, and would add up to the first part if second order were exact. The shares leave out what removing the smearing adds, so they are at best a rough guide to which element causes the anisotropy.", "Orbital moments are means over a site's atoms, projected on orthogonalised (Löwdin) atomic orbitals, in second variation, and positive where parallel to the atom's spin.", "As a magnet it has no easy axis, and so no magnetic hardness.", "The dipolar part is summed over the spin density of the run without spin–orbit coupling. It leaves out each atom's field on itself, taking an atom to be all the points that lie nearest to it. With touching spheres as the atoms, it would be −0.0012 meV per magnetic atom, in place of −0.0013.", "In its projected form, r²SCAN sees the spin density only along the direction that is being tested, so a tilt of the spins away from that direction has no exchange field. Symmetry lets the spins cant when they lie along some of these directions. The projected form leaves out the energy of that canting, which can exceed the whole anisotropy, and reverse its sign.", "The finest k-mesh has 6,912 points. The directions' energies are summed on it by tetrahedra, which have no smearing but converge more slowly with the k-mesh. The density, the spin and orbital moments and the elements' shares have a Gaussian smearing of 0.1 eV. The PAW data and the cutoff, of 561 eV, are the defaults of the DFT code."]}, "run_times": {"this_property": ["r²SCAN single point (13 atoms, 256 k-points, spin-polarised): 47 s on 4 vCPUs (Intel Xeon).", "NumPy and SciPy, dipolar sum over the spin density: 12 s on 4 vCPUs (Intel Xeon).", "r²SCAN single point with force-theorem magnetic anisotropy, continued from the converged state, 2 runs (13 atoms, 256 k-points, spin-polarised): 7.1 min (2,048-point k-mesh for the non-self-consistent bands) and 16 min (6,912-point k-mesh for the non-self-consistent bands) on 4 vCPUs (Intel Xeon).", "Together these used 95 vCPU-minutes."]}}